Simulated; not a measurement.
{"formula": "HfFeCo2", "space_group": "R-3m", "property": "band gap", "method": {"name": "HSE06, without phonons or spin–orbit coupling", "program": "dft", "known_error": "In our tests HSE06 closed several narrow gaps, of up to 0.3 eV, and an optical one of 0.75 eV. A zero can also be false where the real crystal has a lower symmetry."}, "notes": ["The remaining notes are on the crystal's structure and ground state.", "r²SCAN puts the magnetic metals Cr, Fe and Co too low in energy beside many of their compounds, so one that has been made can seem unstable, most of all where that element is among its competing phases.", "r²SCAN can give a metal moments that are too large, or that the real one lacks, and can choose the wrong order."], "structure": {"cell": {"a": 4.904, "c": 23.139}, "sites": [["Hf", "3a", 0, 0, 0], ["Hf", "6c", 0, 0, 0.1412], ["Fe", "3b", 0, 0, 0.5], ["Fe", "6c", 0, 0, 0.3343], ["Co", "18h", 0.1644, 0.8356, 0.2495]], "relaxed_in": "r²SCAN", "starting_structure": "a calculated one from the Alexandria database"}, "values": {"band_gap_eV": 0.0}, "ground_state": {"method": "r²SCAN", "program": "dft", "energy_above_hull_meV_per_atom": 96, "band_gap_eV": 0.0, "band_gap_with_spin_orbit_eV": 0.0, "magnetic_order": "ferromagnetic"}, "notes_on_the_results": {"notes": ["Neither spin has a gap at the Fermi level in HSE06."]}, "run_times": {"this_property": ["HSE06 single point with band energies (12 atoms, 108 k-points, bands at 9 k-points, spin-polarised): 2.2 min on 16 vCPUs (AMD EPYC).", "HSE06 single point (12 atoms, 108 k-points, spin-polarised): 88 s on 16 vCPUs (AMD EPYC).", "Together these used 58 vCPU-minutes."]}}